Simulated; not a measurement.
{"formula": "Y2Fe14B", "space_group": "P4_2/mnm", "property": "relaxed structure and ground state", "method": {"name": "r²SCAN+rVV10", "program": "dft", "in_general": "The crystal is relaxed with density functional theory in a plane-wave PAW code, using r²SCAN+rVV10, with spin. That is r²SCAN, a meta-GGA functional, with the nonlocal rVV10 term for dispersion forces. DFT starts from a learned potential's guess (PET-MAD or PET-OMat) where that lies near the starting structure, and from the starting structure too where the guess goes far. A few collinear magnetic orders are tried wherever a moment survives, and the relaxation keeps the starting symmetry unless such an order lowers it. All this is at 0 K, for perfectly ordered crystals, without zero-point energy, spin–orbit coupling or a Hubbard U.", "caveats": ["In our tests, without rVV10, r²SCAN made most magnetic metals' net moments too large, a few by over half. A weak moment can be several times too large, and even a large one may not be real.", "r²SCAN puts the magnetic metals Cr, Fe and Co too low in energy beside many of their compounds, so one that has been made can seem unstable, most of all where that element is among its competing phases. In our tests, the formation energies of CoSb, Co₂P, Zr₂Co, HfCo₂, FeGe, FeSi and Cr₃Si lay about 0.1 to 0.2 eV per atom above measured ones, but those of Pt's alloys with Cr or Fe (CrPt₃, FePt, FePt₃ and Fe₃Pt) lay about as far below."]}, "notes": ["r²SCAN puts the magnetic metals Cr, Fe and Co too low in energy beside many of their compounds, so one that has been made can seem unstable, most of all where that element is among its competing phases. In our tests, the formation energies of CoSb, Co₂P, Zr₂Co, HfCo₂, FeGe, FeSi and Cr₃Si lay about 0.1 to 0.2 eV per atom above measured ones, but those of Pt's alloys with Cr or Fe (CrPt₃, FePt, FePt₃ and Fe₃Pt) lay about as far below.", "In our tests, without rVV10, r²SCAN made most magnetic metals' net moments too large, a few by over half. A weak moment can be several times too large, and even a large one may not be real."], "structure": {"cell": {"a": 8.701, "c": 11.944}, "sites": [["Y", "4f", 0.1432, 0.1432, 0], ["Y", "4g", 0.2667, 0.7333, 0], ["Fe", "4c", 0, 0.5, 0], ["Fe", "4e", 0, 0, 0.3828], ["Fe", "8j", 0.1835, 0.1835, 0.2539], ["Fe", "8j", 0.4023, 0.4023, 0.2996], ["Fe", "16k", 0.0358, 0.6398, 0.1751], ["Fe", "16k", 0.0656, 0.7262, 0.3718], ["B", "4f", 0.3764, 0.3764, 0]], "relaxed_in": "r²SCAN+rVV10", "starting_structure": "a measured one from the Crystallography Open Database", "before_relaxation": {"space_group": "P4_2/mnm", "cell": {"a": 8.758, "c": 12.005}, "sites": [["Y", "4f", 0.143, 0.143, 0], ["Y", "4g", 0.27, 0.73, 0], ["Fe", "4c", 0, 0.5, 0], ["Fe", "4e", 0, 0, 0.385], ["Fe", "8j", 0.182, 0.182, 0.254], ["Fe", "8j", 0.402, 0.402, 0.295], ["Fe", "16k", 0.037, 0.64, 0.176], ["Fe", "16k", 0.067, 0.724, 0.372], ["B", "4f", 0.377, 0.377, 0]]}}, "values": {"volume_Å3_per_atom": 13.3, "density_g_per_cm3": 7.13, "formation_energy_eV_per_atom": -0.087, "cohesive_energy_eV_per_atom": 5.02, "band_gap_eV": 0.0, "magnetic_order": "ferromagnetic", "net_spin_moment_μB_per_formula_unit": 32.95, "largest_atomic_spin_moment_μB": 2.95}, "measured": ["Measured at an unlisted temperature: a = 8.758 Å and c = 12.005 Å (Journal of the Less Common Metals, 1987; COD 1008997). The relaxed volume is 1.8% smaller. In the measured cell, the relaxed fractional coordinates put every atom within 0.06 Å of its measured place."], "notes_on_the_results": {"notes": ["Relaxed Y₂Fe₁₄B: space group P4_2/mnm, 68 atoms in the primitive cell, 13.30 Å³ per atom, 7.13 g/cm³", "Neighbours: Y1 has 1 B at 2.87 Å, 16 Fe at 3.05 to 3.35 Å and 3 Y (1 at 3.52 and 2 at 3.72 Å). Y2 has 16 Fe at 3.00 to 3.19 Å, 2 B at 3.25 Å and 2 Y at 3.72 Å. Fe1 has 8 Fe (4 at 2.44 and 4 at 2.56 Å) and 4 Y (2 at 3.08 and 2 at 3.35 Å). Fe2 has 2 B at 2.07 Å (95° apart), 9 Fe at 2.45 to 2.80 Å and 2 Y at 3.19 Å. Fe3 has 12 Fe at 2.61 to 2.75 Å and 2 Y at 3.00 and 3.07 Å. Fe4 has 9 Fe at 2.37 to 2.75 Å and 3 Y (1 at 3.17 and 2 at 3.21 Å). Fe5 has 10 Fe at 2.37 to 2.62 Å and 2 Y at 3.01 and 3.22 Å [icosahedron]. Fe6 has 1 B at 2.08 Å, 9 Fe at 2.44 to 2.70 Å and 2 Y at 3.04 and 3.05 Å. B has 6 Fe (2 at 2.07 and 4 at 2.08 Å) and 3 Y (1 at 2.87 and 2 at 3.25 Å).", "Formation energy: −0.087 eV per atom, from hcp Y (space group P6_3/mmc, ferromagnetic in r²SCAN+rVV10, unlike the real metal; the moments lower it by about 40 meV per atom), ferromagnetic bcc Fe (space group Im-3m) and α-rhombohedral B (space group R-3m).", "Magnetism: ferromagnetic, with a net moment of 32.95 μB per formula unit (μ₀M = 1.699 T). The moments within atomic spheres, whose radii are about 0.4 of each atom's shortest bond and so grow with it, are Y1 −0.34, Y2 −0.38, Fe1 2.74, Fe2 2.29, Fe3 2.95, Fe4 2.61, Fe5 2.64, Fe6 2.49, B −0.24 μB. The opposed moments on Y are too small to count in the order's name, and over 0.5 μB they would make it ferrimagnetic.", "This is the lowest state found from 25 collinear starts. On the structure relaxed from parallel spins, rougher runs with fewer k-points give the states these energies in meV per Fe, by the share of pairs that are opposed: parallel, 0; none of Fe4–Fe5 at 2.37 Å, 1/4 of Fe1–Fe5 at 2.44 Å, none of Fe2–Fe6 at 2.45 Å and none of Fe3–Fe5 at 2.62 Å, +34; none of Fe4–Fe5 at 2.37 Å, all of Fe1–Fe5 at 2.44 Å, none of Fe2–Fe6 at 2.45 Å and none of Fe3–Fe5 at 2.62 Å, +76; all of Fe4–Fe5 at 2.37 Å, none of Fe1–Fe5 at 2.44 Å, none of Fe2–Fe6 at 2.45 Å and none of Fe3–Fe5 at 2.62 Å, +140. With each relaxed and with the full k-points, the best other state lies 32 meV per Fe higher. The list leaves out further states, from +194 up.", "Band gap (r²SCAN+rVV10): none, so it is a metal. The density of states at the Fermi level, averaged over about 0.1 eV, is 0.32 per eV per atom. Its spin polarisation is 2%, in favour of the minority spin."]}, "run_times": {"this_calculation": ["The learned potential PET-OMat, first guess at the structure, which DFT may not use (68 atoms): 11 s on 4 vCPUs (AMD EPYC).", "r²SCAN+rVV10 single point, 3 runs (68 atoms, spin-polarised): from 1.8 min (18 k-points) to 2.1 min (36 k-points, light settings) on 16 vCPUs (AMD EPYC), summing to 5.7 min.", "r²SCAN+rVV10 single point (68 atoms, 36 k-points, spin-polarised, light settings): 17 min on 32 vCPUs (AMD EPYC).", "r²SCAN+rVV10 relaxation, 2 runs (68 atoms, 54 k-points, spin-polarised): 2.4 min (6 steps) and 5.3 min (7 steps) on 16 vCPUs (AMD EPYC).", "r²SCAN+rVV10 relaxation (136 atoms, 32 k-points, spin-polarised, 5 steps): 12 min on 32 vCPUs (AMD EPYC).", "r²SCAN+rVV10 single point, 23 runs: from 37 s (68 atoms, 36 k-points, light settings) to 11 min (136 atoms, 18 k-points, spin-polarised, light settings) on 16 vCPUs, summing to 43 min.", "r²SCAN+rVV10 single point (136 atoms, 64 k-points, spin-polarised): 4.2 min on 32 vCPUs (AMD EPYC).", "r²SCAN+rVV10 single point, with its SCF unconverged (68 atoms, 36 k-points, spin-polarised, light settings): 9.6 min on 16 vCPUs (AMD EPYC).", "r²SCAN+rVV10 single point with band energies (68 atoms, 96 k-points, bands at 39 k-points, spin-polarised): 2.8 min on 16 vCPUs (AMD EPYC).", "Together these used 36 vCPU-hours."]}}